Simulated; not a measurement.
{"formula": "La2In8Ga", "space_group": "P4/mmm", "property": "optical response and colour of a metal", "method": {"name": "r²SCAN", "program": "dft", "known_error": "In our tests on 21 metals, its reflectance near 633 nm missed the measured one by 4 percentage points in the median, but by 19 to 28 in copper, TiN and AuAl₂, and in an earlier test by 38 in VN."}, "notes": ["The spectrum is that of independent particles, without local fields or spin–orbit coupling. The free electrons' damping isn't calculated, but taken as 0.1 eV. The transitions between bands are smeared by 0.1 eV, and their lifetimes, which would smooth peaks and dips, are left out.", "A reflectance is a flat surface's at normal incidence, and the colour is that of its mirror reflection in daylight. They and ε are means over polarisations. The film is free-standing and has that mean ε, and the sunlight is AM1.5G. The sphere is far smaller than the wavelength, and a value for a range is a mean over photon energy.", "r²SCAN misplaces the f levels of La, so the transitions from or to them are unreliable.", "The lowest plasmon is taken as the first energy at which ε₁ rises through zero with an ε₂ under 2, or under 5 if that zero is sharp. The strongest peak of energy loss can lie far higher. Over 8 eV ε₁ often grazes zero, so the plasmon can be many eV wide, and another zero could have counted. Its energy hasn't been tested against measurement."], "values": {"unscreened_plasma_energy_of_free_electrons_eV": 4.84, "least_unscreened_plasma_energy_over_polarisations_eV": 4.59, "polarisation_of_plasmon_and_onset": "none, as they are those of the mean ε", "lowest_plasmon_eV": 11.71, "interband_onset_eV": null, "reflectance_percent": {"450 nm": 65, "550 nm": 72, "633 nm": 74, "650 nm": 74}, "permittivity_at_633_nm": {"ε1": -18, "ε2": 21}, "interband_ε2": {"0.5 eV": 124, "0.75 eV": 74, "1 eV": 56, "1.25 eV": 41, "1.5 eV": 32, "2 eV": 20, "3 eV": 11, "5 eV": 5.4}, "plasmonic_quality_−ε1/ε2_at_633_nm": 0.86, "colour_CIELAB": {"L*": 88, "a*": -1, "b*": 6, "C*": 6}, "sunlight_absorbed_by_an_opaque_piece_percent": 26, "daylight_through_a_10_nm_film_percent": 22, "width_of_hyperbolic_range_eV": 0.0, "absorption_of_a_small_sphere_in_water_um2_per_um3": {"400 to 700 nm": 15, "700 to 1350 nm": 2.8}, "mean_interband_ε2_from_800_to_2500_nm": 59}, "structure": {"cell": {"a": 4.861, "c": 12.408}, "sites": [["La", "2g", 0, 0, 0.31], ["In", "2e", 0, 0.5, 0.5], ["In", "2h", 0.5, 0.5, 0.3148], ["In", "4i", 0, 0.5, 0.1263], ["Ga", "1a", 0, 0, 0]], "relaxed_in": "r²SCAN", "starting_structure": "a calculated one from the Alexandria database"}, "ground_state": {"method": "r²SCAN", "program": "dft", "energy_above_hull_meV_per_atom": 45, "magnetic_order": "none"}, "notes_on_the_results": {"notes": ["The free electrons' plasma energy is 4.84 eV (5.0 across c and 4.6 along c). With the transitions between bands, the lowest plasmon lies at 11.71 eV, where the mean ε₁ rises through zero and ε₂, with the free electrons' part, is 0.18.", "The mean ε₂ of the transitions between bands is already over 1 at 0.3 eV, the lowest energy that is looked at, so no onset is given. A clear window, in which it stays under 1 just above the plasmon, is looked for only where the plasmon lies under 5 eV.", "The absorption of a small sphere of it in water has no strong, clear peak between 0.5 and 5 eV, but rises to 86 μm² per μm³ by 5 eV. The sphere's plasmon needs ε₁ near −3.5 and a small ε₂."]}, "run_times": {"this_property": ["r²SCAN single point with independent-particle optics (11 atoms, 196 k-points, 98-point k-mesh for the optics, 176 bands, k·p interpolation between the k-points): 2.6 min on 4 vCPUs (AMD EPYC)."]}}